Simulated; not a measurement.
{"formula": "MgTeO4", "space_group": "Pnc2", "property": "spontaneous polarisation and its reversal", "method": {"name": "r²SCAN, by the Berry phase along a path from a relaxed non-polar structure, at 0 K", "program": "The DFT code, with our own scripts for that structure, the path, the branch and the barrier", "known_error": "No measurement tests this route's polarisation, but those of 22 ferroelectric phases were typically 28% from the measured ones in our tests."}, "notes": ["The polarisation by this route is the change from the reference, a non-polar structure halfway to the reversed crystal, on the one branch that the Berry phase follows over 7 points of a path from there to the crystal, which are interpolated and not relaxed. It is the charge that this route carries, and one that moves other atoms, or turns whole molecules, can give another size or the opposite sign.", "The reference was relaxed with its symmetry held, and is given with its own axes, origin and order of sites.", "The shifts of the crystal's sites run from the reference to the crystal, and are measured from the mean of the O atoms.", "The reference is the top of the path. Another route could be easier.", "The ideal field comes from the path's steepest slope of the energy against the polarisation, with the whole crystal turning over at once. Real crystals switch at far lower fields, by moving the walls between domains, if they don't break down first.", "References were sought only in the crystal's primitive cell. An antipolar order that needs a larger cell wasn't tried, and could lie far lower, even below the crystal.", "Beside a near reference, a far one is taken for the top of the polar well only where a firm path with a low barrier leads to it.", "The values leave out spin–orbit coupling.", "The remaining notes are on the crystal's structure and ground state.", "The gap in r²SCAN is typically 20 to 30% too narrow, by our tests."], "caution": "Some of these results are doubtful; see the notes after them.", "structure": {"cell": {"a": 5.125, "b": 4.612, "c": 5.567}, "sites": [["Mg", "2a", 0, 0, 0], ["Te", "2b", 0.5, 0, 0.3198], ["O", "4c", 0.1936, 0.2079, 0.2857], ["O", "4c", 0.3392, 0.743, 0.5562]], "relaxed_in": "r²SCAN", "starting_structure": "a calculated one from the Open Quantum Materials Database"}, "values": {"spontaneous_polarisation_μC_per_cm2": null, "switching_barrier_upper_bound_meV_per_atom": 158, "polar_well_depth_upper_bound_meV_per_atom": 158, "ideal_switching_field_upper_bound_MV_per_cm": 59.5, "polarisation_by_this_route_μC_per_cm2": 62.6, "its_components_along_the_axes_μC_per_cm2": {"c": -62.6}, "quanta_between_branches_μC_per_cm2": {"c": 67.8}, "shifts_along_the_polarisation_Å": {"Mg": -0.44, "Te": 0.56, "O1": -0.14, "O2": 0.14}, "reference_band_gap_eV": 2.03, "reference_energy_above_the_crystal_meV_per_atom": 158, "reference_structure": {"space_group": "Pban", "origin_choice": 2, "cell": {"a": 4.971, "b": 5.547, "c": 4.85}, "sites": [["Mg", "2a", 0.25, 0.25, 0], ["Te", "2c", 0.75, 0.25, 0.5], ["O", "8m", 0.0306, 0.5887, 0.2541]]}}, "ground_state": {"method": "r²SCAN", "program": "dft", "energy_above_hull_meV_per_atom": 21, "magnetic_order": "none"}, "notes_on_the_results": {"notes": ["Those differ slightly, which adds to the error of any difference between the runs, and can by itself fail a check.", "The polarisation is given as this route's and not as the crystal's, since the route breaks covalent bonds of O and Te, and so doesn't show that a field could reverse the crystal.", "The path has a gap at every point that was calculated.", "Another reference, in space group Pmna, lies 171 meV per atom above the crystal. Its unrelaxed path's barrier is 171 meV per atom. By that route the polarisation would be 72.9 μC/cm² along +c, since other atoms end in other places, and so more or less charge is carried across the crystal.", "Another reference, in space group P2/c, lies 176 meV per atom above the crystal. Its unrelaxed path's barrier is 176 meV per atom. By that route the polarisation would be 5.2 μC/cm² along +c, since other atoms end in other places, and so more or less charge is carried across the crystal.", "Another reference, in space group Pmna, lies 171 meV per atom above the crystal. Its unrelaxed path's barrier is 450 meV per atom. By that route the polarisation would be 198 μC/cm² along −c, since other atoms end in other places, and so more or less charge is carried across the crystal.", "The search went on to far references, which take a large shear, or a shift of over 1.2 Å for some atom or 0.56 Å as a root mean square. Their paths' values are printed only for comparison, since a real crystal may well not switch by so long a route.", "A far one, in space group P4/nbm, lies 400 meV per atom above the crystal. Its unrelaxed path's barrier is 400 meV per atom, and it carries 72.9 μC/cm².", "A far one, in space group P2_1/c, lies 20.7 meV per atom below the crystal. It gives no firm polarisation, since on the way to it the gap closes, or falls under 0.15 eV, in r²SCAN (whose gaps are usually too narrow). Followed across the little gap that is left, its path gives a polarisation of 62.6 μC/cm² along −c and a barrier of at most 1362 meV per atom from the crystal's side and 1382 from that lower structure's, which are too unsure to be given as values.", "A far reference lies below the crystal, so the crystal is at best metastable.", "The remaining notes are on the crystal's structure and ground state.", "The crystal lies 21 meV per atom above another structure of this formula, one from the Materials Project in space group P2/c."]}, "run_times": {"this_property": ["r²SCAN relaxation, 14 runs (12 atoms): from 8 s (72 k-points, 2 steps) to 23 s (72 k-points, 14 steps) on 4 vCPUs, summing to 3.2 min.", "r²SCAN relaxation (12 atoms, 240 k-points, 2 steps): 7 s on 16 vCPUs (AMD EPYC).", "r²SCAN single point, 6 runs (12 atoms): from 11 s (300 k-points) to 18 s (240 k-points) on 4 vCPUs (AMD EPYC), summing to 82 s.", "r²SCAN single point with band energies, 10 runs (12 atoms): from 6 s (72 k-points, bands at 4 k-points) to 12 s (54 k-points, bands at 66 k-points) on 4 vCPUs (AMD EPYC), summing to 88 s.", "r²SCAN single point with band energies, 2 runs (12 atoms): 6 s (60 k-points, bands at 133 k-points) and 7 s (64 k-points, bands at 165 k-points) on 16 vCPUs (AMD EPYC).", "r²SCAN single point with Berry-phase polarisation, 43 runs (12 atoms): from 13 s (294 k-points) to 35 s (336 k-points) on 4 vCPUs, summing to 16 min.", "The learned potential PET-OMat, screening of polarisation-switching paths (12 atoms, 2 paths): 19 s on 4 vCPUs (AMD EPYC).", "r²SCAN single point with Berry-phase polarisation, 3 runs (12 atoms, 294 k-points): 39 to 67 s each on 4 vCPUs, summing to 2.7 min.", "Together these used 1.8 vCPU-hours."]}}